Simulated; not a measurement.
{"material": "amorphous SiO₂/largely crystalline HfO₂ with an oxide layer of 75% Al and 25% Po", "family": "dipole layers between amorphous silica and largely crystalline hafnia", "design": {"dopant": "Po", "codopant": "Al", "share": 75}, "added_cations_1e14_per_cm2": {"Al": 5.44, "Po": 1.81}, "method": "Learned potentials made this structure. NEP89 quenched the two films, and PET-MAD relaxed them, and then, with every mass set to 25 u, melted the middle of the stack at 5000 K, held it at 3200 K for 4.5 ps, cooled it to 1400 K in 9 ps and then to 100 K, and relaxed it. r²SCAN at 500 eV (PAW, Γ point, dipole correction) then relaxed it for up to 12 steps, towards 0.12 eV/Å. Atoms tagged 0 stayed where the potentials put them, and those tagged 2 moved as one body. The undoped stacks' and crystalline oxides' values were calculated beforehand in the DFT code, with the same PAW files. A threshold shift is the vacuum step of a blank, which is the same stack with a layer of HfO₂, less this stack's.", "check_against_measurements": "This method missed its check: for six elements, differences between mean shifts were 0.32 V off, where 0.25 was allowed and predicting no change gives 0.44. That supports a large change's direction, and not its size. The other quantities are unchecked. Measured with Al alone, in other stacks: +40 mV for each 10¹⁴/cm² (Suarez-Segovia et al., IEEE Electron Device Letters), and +0.12 V for 0.56 nm of its oxide (Zheng et al., IEEE Transactions on Electron Devices, 2022). No measured shift was compared for Po.", "limits": "There is no silicon channel, gate metal or fixed charge, and the layer was put at the interface by hand. The potentials have no explicit long-range electrostatics. PET-MAD's energies favour large dipoles more than r²SCAN's do, so it probably exaggerates differences between layers. The slab's free faces can set its gap. The melt's height is fixed by an assumed volume for each oxide, which the added thickness mostly repeats.", "note": "This is one small glass. Its step scatters from glass to glass by 0.6 to 1.2 V, depending on the layer, so only the mean of many is a prediction. A state's shares are as the DFT code divides it among the atoms, and another division would give other shares.", "zero_of_the_shifts": "The blank only adds HfO₂ to HfO₂, which should shift nothing, yet its vacuum step lies 0.26 ± 0.05 V from that of the stack with no layer, for an unknown cause. So the zero of these shifts is unsure by about that much, and those from the blank were mostly more negative than the measured ones.", "threshold_shift_of_all_cells_V": {"mean": -0.368, "standard_error": 0.079, "cells": 126, "mean_from_the_stack_with_no_layer": -0.106}, "r2SCAN": {"vacuum_step_hafnia_less_silica_eV": -1.245, "slab_gap_eV": 1.579, "highest_filled_state_shares": {"O": 0.95, "Si": 0.0, "Hf": 0.01, "Al": 0.04, "Po": 0.0}, "lowest_empty_state_shares": {"O": 0.45, "Si": 0.02, "Hf": 0.03, "Al": 0.0, "Po": 0.5}, "threshold_shift_V": -0.363, "largest_force_left_eV_per_angstrom": 0.178, "dopants": {"Al": {"effective_coordination_number": 4.35, "oxygen_bond_angstrom": 1.805, "share_of_its_oxygens_on_Si": 0.28, "share_of_its_oxygens_on_Hf": 0.68}, "Po": {"effective_coordination_number": 3.3, "oxygen_bond_angstrom": 2.086, "share_of_its_oxygens_on_Si": 0.43, "share_of_its_oxygens_on_Hf": 0.43}}, "Si_O_Si_bridges": 42, "oxygens_on_one_Si": 12, "O_O_bonds": 0}, "structure_from_the_learned_potentials": {"cell_angstrom": [10.5, 10.5, 29.0], "elements": "O O O Si O Si O Si O O O Si Si O Si O Si O O Si O O O Si Si O O O Si Si O Si O Si O Si O Si O Si O O Si O Si O O O O Si O O O O O O O O O O Si O Si O Si O O O O O Si O Hf Hf O Hf O O O O O O Hf O Hf Hf O Hf O Hf O O O O O Hf Hf Hf O O Hf O Hf O O O O Hf Hf O O O Hf O O O Hf O O Hf O O O Hf O O O O O O Hf O Hf O O O Hf O O Hf O O Hf O Al Al O O O Al O Po O O O O Al Po O Al O O O O Al", "tags": "111010011010001111101001000000111001010101100100101101010011110010001110222112122122121111221112111212121121212122121122212221212111212212121221111111111111111111111", "positions_angstrom": [[2.687, 5.683, 10.054], [3.107, 1.606, 12.157], [4.517, 0.714, 10.023], [3.048, 6.274, 8.628], [6.095, 6.303, 10.2], [3.704, 4.766, 6.162], [3.866, 1.414, 7.673], [3.096, 1.288, 10.563], [2.394, 7.092, 12.388], [5.513, 8.206, 5.548], [7.317, 5.378, 12.347], [8.765, 9.824, 6.48], [5.03, 0.634, 8.49], [2.208, 0.648, 5.724], [1.799, 7.248, 13.834], [5.727, 10.286, 12.522], [5.658, 7.465, 9.164], [7.975, 9.542, 11.401], [8.431, 1.398, 10.021], [8.962, 6.721, 6.672], [2.278, 8.852, 17.799], [8.94, 5.704, 7.951], [10.147, 10.12, 5.636], [6.025, 6.221, 11.829], [7.987, 1.631, 8.467], [7.657, 6.452, 5.701], [0.04, 3.918, 9.108], [5.44, 9.821, 7.598], [5.764, 9.775, 5.991], [8.961, 4.293, 8.748], [0.175, 7.278, 13.787], [6.418, 9.158, 11.566], [0.53, 1.528, 8.631], [3.611, 1.467, 6.072], [2.461, 5.691, 5.559], [9.827, 7.252, 15.168], [8.666, 0.412, 7.67], [10.211, 2.302, 12.467], [1.766, 6.825, 7.806], [0.838, 0.025, 9.153], [6.324, 6.992, 7.745], [8.172, 4.265, 10.162], [2.395, 2.726, 13.159], [6.371, 1.542, 8.54], [6.106, 6.777, 6.14], [9.353, 0.909, 12.396], [8.414, 3.063, 7.818], [5.112, 5.533, 5.736], [2.103, 0.063, 10.156], [1.471, 6.856, 6.197], [5.974, 8.849, 10.006], [10.145, 9.946, 10.087], [4.819, 0.511, 5.396], [2.333, 4.146, 12.476], [8.879, 8.308, 7.076], [3.137, 2.606, 14.6], [3.632, 4.993, 7.783], [3.628, 3.132, 5.75], [4.678, 5.556, 12.292], [9.246, 3.594, 12.568], [8.992, 0.186, 10.95], [6.194, 7.763, 12.398], [1.202, 9.896, 6.142], [1.726, 8.403, 5.663], [7.902, 4.006, 11.746], [1.096, 9.805, 7.747], [4.09, 7.516, 8.826], [7.354, 10.024, 5.664], [6.836, 2.781, 12.029], [2.584, 2.652, 9.774], [0.964, 2.737, 9.608], [10.402, 6.494, 5.93], [4.099, 9.353, 23.17], [9.356, 9.348, 23.182], [5.246, 0.6, 23.604], [0.588, 7.474, 18.294], [9.48, 3.906, 19.856], [0.319, 2.348, 21.786], [9.457, 7.457, 19.649], [5.571, 5.852, 21.785], [5.242, 4.103, 23.6], [1.716, 2.875, 17.768], [4.095, 5.85, 23.17], [8.102, 2.348, 21.599], [8.198, 2.339, 19.46], [1.437, 0.6, 22.068], [1.627, 4.124, 19.933], [5.699, 7.94, 18.298], [0.481, 2.322, 11.079], [3.292, 5.963, 19.561], [0.322, 9.35, 21.787], [8.097, 5.852, 21.599], [1.742, 0.617, 19.886], [10.139, 9.291, 18.188], [4.874, 7.683, 16.157], [1.431, 7.599, 22.064], [3.684, 5.96, 16.31], [3.161, 9.571, 19.5], [4.581, 4.234, 16.379], [2.805, 0.605, 23.543], [2.872, 2.36, 19.496], [10.499, 7.594, 23.598], [8.472, 5.643, 19.48], [5.241, 7.6, 23.601], [4.244, 0.827, 19.999], [6.956, 0.496, 19.928], [8.06, 0.6, 23.561], [8.62, 4.146, 16.255], [4.096, 2.35, 23.172], [0.849, 2.261, 13.599], [2.844, 5.846, 21.581], [4.954, 6.027, 18.178], [1.433, 4.098, 22.065], [2.85, 9.361, 21.582], [7.54, 3.086, 14.999], [5.577, 9.353, 21.791], [5.58, 3.974, 18.1], [8.5, 8.14, 15.239], [2.802, 4.101, 23.538], [9.353, 2.346, 23.182], [0.316, 5.847, 21.782], [6.966, 7.57, 19.852], [8.056, 7.601, 23.556], [6.687, 4.101, 22.081], [10.498, 4.097, 23.6], [6.642, 2.204, 18.122], [2.849, 2.348, 21.582], [2.318, 8.659, 14.56], [2.802, 7.602, 23.533], [6.905, 4.169, 19.945], [8.508, 9.291, 19.428], [4.171, 4.03, 19.543], [9.351, 5.846, 23.181], [1.154, 0.489, 16.524], [8.055, 4.099, 23.555], [8.105, 9.358, 21.6], [2.763, 1.807, 16.338], [0.003, 0.597, 23.602], [1.727, 7.505, 19.978], [6.691, 0.601, 22.085], [4.162, 1.938, 17.802], [5.576, 2.35, 21.792], [6.686, 7.601, 22.082], [2.327, 6.062, 17.792], [5.528, 0.856, 18.764], [10.09, 0.482, 17.448], [10.196, 5.561, 18.161], [9.374, 0.802, 19.104], [2.453, 6.107, 14.823], [1.82, 9.338, 16.152], [0.468, 7.884, 16.225], [6.655, 1.666, 13.758], [9.59, 2.947, 17.528], [9.478, 5.684, 15.455], [8.869, 0.402, 16.242], [7.421, 8.965, 17.72], [3.008, 5.583, 11.75], [4.683, 9.168, 14.608], [4.235, 7.79, 19.758], [7.876, 9.536, 16.056], [3.508, 10.415, 15.779], [4.902, 9.76, 18.243], [7.456, 5.009, 17.623], [6.356, 10.167, 15.313], [0.354, 3.912, 18.588]]}, "structure_after_r2SCAN": {"cell_angstrom": [10.5, 10.5, 29.0], "elements": "O O O Si O Si O Si O O O Si Si O Si O Si O O Si O O O Si Si O O O Si Si O Si O Si O Si O Si O Si O O Si O Si O O O O Si O O O O O O O O O O Si O Si O Si O O O O O Si O Hf Hf O Hf O O O O O O Hf O Hf Hf O Hf O Hf O O O O O Hf Hf Hf O O Hf O Hf O O O O Hf Hf O O O Hf O O O Hf O O Hf O O O Hf O O O O O O Hf O Hf O O O Hf O O Hf O O Hf O Al Al O O O Al O Po O O O O Al Po O Al O O O O Al", "tags": "111010011010001111101001000000111001010101100100101101010011110010001110222112122122121111221112111212121121212122121122212221212111212212121221111111111111111111111", "positions_angstrom": [[2.683, 5.654, 10.035], [3.093, 1.51, 12.077], [4.503, 0.67, 10.007], [3.048, 6.274, 8.628], [6.015, 6.28, 10.217], [3.704, 4.766, 6.162], [3.866, 1.414, 7.673], [3.07, 1.233, 10.471], [1.938, 6.975, 12.25], [5.513, 8.206, 5.548], [7.141, 5.302, 12.354], [8.765, 9.824, 6.48], [5.03, 0.634, 8.49], [2.208, 0.648, 5.724], [1.116, 7.118, 13.59], [5.758, 10.403, 12.338], [5.657, 7.454, 9.157], [8.017, 9.477, 11.416], [8.433, 1.361, 10.033], [8.962, 6.721, 6.672], [1.511, 8.752, 17.494], [8.94, 5.704, 7.951], [10.147, 10.12, 5.636], [5.924, 6.268, 11.845], [7.987, 1.631, 8.467], [7.657, 6.452, 5.701], [0.04, 3.918, 9.108], [5.44, 9.821, 7.598], [5.764, 9.775, 5.991], [8.961, 4.293, 8.748], [-0.496, 7.28, 13.418], [6.449, 9.171, 11.525], [0.458, 1.5, 8.739], [3.611, 1.467, 6.072], [2.461, 5.691, 5.559], [9.087, 7.298, 14.777], [8.666, 0.412, 7.67], [10.151, 2.282, 12.499], [1.766, 6.825, 7.806], [0.803, -0.023, 9.153], [6.324, 6.992, 7.745], [8.173, 4.241, 10.182], [2.399, 2.656, 13.056], [6.371, 1.542, 8.54], [6.106, 6.777, 6.14], [9.486, 0.819, 12.352], [8.414, 3.063, 7.818], [5.112, 5.533, 5.736], [2.079, 0.003, 10.143], [1.471, 6.856, 6.197], [6.023, 8.842, 9.964], [10.129, 9.858, 10.064], [4.819, 0.511, 5.396], [2.428, 4.085, 12.433], [8.879, 8.308, 7.076], [3.219, 2.346, 14.414], [3.632, 4.993, 7.783], [3.628, 3.132, 5.75], [4.513, 5.777, 12.367], [9.045, 3.456, 12.635], [9.008, 0.127, 10.939], [6.142, 7.809, 12.365], [1.202, 9.896, 6.142], [1.726, 8.403, 5.663], [7.757, 3.945, 11.731], [1.096, 9.805, 7.747], [4.09, 7.516, 8.826], [7.354, 10.024, 5.664], [6.634, 2.738, 11.907], [2.555, 2.61, 9.746], [0.935, 2.741, 9.646], [10.402, 6.494, 5.93], [3.268, 9.275, 22.84], [8.525, 9.27, 22.852], [4.415, 0.522, 23.274], [-0.212, 7.407, 17.965], [8.656, 3.854, 19.52], [-0.511, 2.27, 21.455], [8.667, 7.392, 19.318], [4.741, 5.774, 21.455], [4.411, 4.025, 23.269], [0.927, 2.866, 17.388], [3.264, 5.771, 22.839], [7.271, 2.27, 21.269], [7.382, 2.275, 19.145], [0.606, 0.522, 21.737], [0.79, 4.024, 19.598], [4.924, 7.888, 18.003], [0.511, 2.496, 11.178], [2.493, 5.925, 19.264], [-0.508, 9.272, 21.457], [7.266, 5.774, 21.268], [0.933, 0.544, 19.523], [9.372, 9.244, 17.894], [4.11, 7.653, 15.807], [0.601, 7.521, 21.733], [2.86, 5.925, 16.036], [2.376, 9.523, 19.192], [3.666, 4.184, 16.148], [1.975, 0.527, 23.212], [2.043, 2.287, 19.165], [9.668, 7.516, 23.267], [7.668, 5.6, 19.175], [4.411, 7.522, 23.27], [3.447, 0.771, 19.693], [6.159, 0.417, 19.578], [7.229, 0.522, 23.23], [7.895, 4.217, 15.98], [3.266, 2.271, 22.842], [0.845, 2.286, 13.645], [2.014, 5.768, 21.25], [4.154, 6.002, 17.853], [0.602, 4.02, 21.734], [2.02, 9.283, 21.252], [6.804, 3.053, 14.761], [4.746, 9.275, 21.46], [4.8, 3.969, 17.824], [7.788, 8.232, 14.798], [1.971, 4.023, 23.208], [8.523, 2.268, 22.852], [-0.514, 5.769, 21.452], [6.177, 7.5, 19.527], [7.226, 7.523, 23.225], [5.856, 4.023, 21.751], [9.668, 4.019, 23.269], [5.78, 2.166, 17.827], [2.018, 2.27, 21.251], [1.676, 8.481, 14.37], [1.972, 7.524, 23.202], [6.086, 4.128, 19.603], [7.726, 9.24, 19.113], [3.348, 3.969, 19.197], [8.52, 5.768, 22.851], [0.401, 0.442, 16.231], [7.225, 4.021, 23.225], [7.275, 9.28, 21.269], [2.002, 1.798, 15.992], [-0.828, 0.519, 23.272], [0.914, 7.406, 19.647], [5.86, 0.523, 21.754], [3.286, 1.762, 17.475], [4.745, 2.272, 21.461], [5.856, 7.523, 21.752], [1.513, 5.996, 17.499], [4.713, 0.79, 18.447], [9.337, 0.423, 17.153], [9.36, 5.493, 17.769], [8.59, 0.766, 18.789], [1.556, 5.898, 14.591], [1.065, 9.29, 15.875], [-0.316, 7.888, 15.887], [5.793, 1.795, 13.51], [8.793, 2.931, 17.189], [8.681, 5.752, 15.081], [8.109, 0.391, 15.958], [6.67, 8.865, 17.376], [2.886, 5.614, 11.732], [3.916, 9.155, 14.408], [3.446, 7.734, 19.453], [7.12, 9.532, 15.747], [2.693, 10.348, 15.5], [4.124, 9.691, 17.919], [6.644, 5.017, 17.295], [5.559, 10.194, 15.089], [-0.45, 3.858, 18.249]]}, "run_times": ["melt and quench of 2 cells with the learned potential PET-MAD, 64 runs (165 atoms): 3,810 to 7,407 s each on 4 vCPUs (AMD EPYC).", "r²SCAN relaxation, 127 runs (165 atoms): 298 to 1,766 s each on 16 vCPUs (AMD EPYC, Intel Xeon).", "HSE06 single point, 4 runs (165 atoms): 636 to 881 s each on 16 vCPUs (AMD EPYC, Intel Xeon)."]}